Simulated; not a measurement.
{"formula": "ScVF7", "space_group": "Cmcm", "property": "orbital make-up of the electronic states", "method": {"name": "r²SCAN+U (U = 1 eV on V), with Löwdin's projections of the states", "program": "our DFT code", "known_error": "In our tests on eleven compounds of Cr to Ni, VASP's U, which acts on other orbitals than our DFT code's, gave the d states 1 to 9 points more of the valence edge, in one made the lowest empty state another band's, and moved the d states' centre up by up to 0.4 eV and the anion's p down by up to 0.6 in the five where those were compared, while another choice of orbitals often changes a share by 10 to 60% of itself."}, "notes": ["Our DFT code projects the states on free atoms' orbitals, made orthogonal by Löwdin's method, and our own script averages over energy, so counts and shares are approximate.", "A shell's centre is the mean energy of the middle 80% of its filled states, over all its element's atoms, and its marks are the means around their 10% and 90% points. Its count includes its share of the bonds, so a formally empty shell has one too.", "What a shell has below the lowest energy that is counted, as in the 2s bands of N, O and F, is left out, so its count can be short.", "Energies are from the valence-band top, and states are counted down to −12 eV. A shell may have gaps between its marks, so its centre is a mean and needn't be a level. Weight in a distant band can pull a mark far out, and the centre too.", "The U lowers the filled states of the shell that it acts on and raises the empty ones, so these figures depend on its size.", "The shares of the highest filled and the lowest empty state are means over any states that are degenerate with them. Those within 0.3 eV can differ, since a flatter band nearby can outweigh that state.", "The rest of the states lies in shells that aren't named, such as most elements' outer s, or in no orbital, as between the atoms. Most metals' empty p shells aren't projected on, so their neighbours' counts and shares take in part of that weight.", "The d shell of Sc is wide enough to take in part of the neighbours' states, so its weight in the filled states can be too high.", "The remaining notes are on the crystal's structure and ground state.", "In our tests on five chlorides and bromides, the gap in r²SCAN with a U was up to 1.5 eV too narrow. We have tested no fluoride, whose gap may be several eV too narrow.", "r²SCAN+U can choose the wrong magnetic order, or give one to a crystal that really has none.", "A U can give moments to a compound with one d electron that really has none, as it does the metal SrVO₃, and VO₂, whose ions really pair."], "caution": "The crystal's structure or ground state is in some doubt; see the notes after the results.", "values": {"filled_shells": {"Sc 3d": {"electrons_per_atom": 0.9, "centre_eV": -4.68, "lower_mark_eV": -5.8, "upper_mark_eV": -3.1}, "V 3d": {"electrons_per_atom": 2.7, "centre_eV": -3.99, "lower_mark_eV": -6.1, "upper_mark_eV": 0.0}, "F 2p": {"electrons_per_atom": 5.5, "centre_eV": -3.87, "lower_mark_eV": -5.6, "upper_mark_eV": -2.5}}, "shares_within_0.3_eV_of_the_valence_band_top_percent": {"V 3d": 70, "F 2p": 27, "Sc 3d": 1, "the rest": 2}, "shares_within_0.3_eV_of_the_conduction_band_bottom_percent": {"V 3d": 78, "F 2p": 19, "Sc 3d": 1, "the rest": 2}, "shares_of_the_highest_filled_state_percent": {"V 3d": 69, "F 2p": 28, "Sc 3d": 1, "the rest": 2}, "shares_of_the_lowest_empty_state_percent": {"V 3d": 78, "F 2p": 18, "Sc 3d": 1, "the rest": 2}}, "structure": {"cell": {"a": 5.653, "b": 15.289, "c": 5.296}, "sites": [["Sc", "4c", 0, 0.1009, 0.25], ["V", "4c", 0, 0.3652, 0.25], ["F", "4a", 0, 0, 0], ["F", "4c", 0, 0.2466, 0.25], ["F", "4c", 0, 0.4788, 0.25], ["F", "16h", 0.2359, 0.3624, 0.5007]], "relaxed_in": "r²SCAN+U (U = 1 eV on V)", "starting_structure": "a guess, made by putting other elements into another crystal's structure, and relaxing or resizing it with learned potentials"}, "ground_state": {"method": "r²SCAN+U", "program": "our DFT code", "energy_above_hull_meV_per_atom": 0, "magnetic_order": "antiferromagnetic"}, "notes_on_the_results": {"notes": ["The remaining notes are on the crystal's structure and ground state.", "The crystal's relaxation began in space group P2_1/m with 18 atoms in the primitive cell, and ended within 0.03 Å of the higher symmetry of space group Cmcm.", "The electrons with a U may settle in several states, and this is the lowest that a search found in this cell."]}, "run_times": {"this_property": ["Our DFT code, r²SCAN+U single point with density of states (36 atoms, 4×4×4 k-mesh, 8×8×8 k-mesh for the density of states, spin-polarised): 3.4 min on 16 vCPUs (AMD EPYC)."]}}